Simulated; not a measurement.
{"material": "amorphous SiO₂/largely crystalline HfO₂ with an oxide layer of 75% In and 25% Sr", "family": "dipole layers between amorphous silica and largely crystalline hafnia", "design": {"dopant": "In", "codopant": "Sr", "share": 25}, "added_cations_1e14_per_cm2": {"In": 5.44, "Sr": 1.81}, "method": "Learned potentials made this structure. NEP89 quenched the two films, and PET-MAD relaxed them, and then, with every mass set to 25 u, melted the middle of the stack at 5000 K, held it at 3200 K for 4.5 ps, cooled it to 1400 K in 9 ps and then to 100 K, and relaxed it. r²SCAN at 500 eV (PAW, Γ point, dipole correction) then relaxed it for up to 12 steps, towards 0.12 eV/Å. Atoms tagged 0 stayed where the potentials put them, and those tagged 2 moved as one body. The undoped stacks' and crystalline oxides' values were calculated beforehand in the DFT code, with the same PAW files. A threshold shift is the vacuum step of a blank, which is the same stack with a layer of HfO₂, less this stack's.", "check_against_measurements": "This method missed its check: for six elements, differences between mean shifts were 0.32 V off, where 0.25 was allowed and predicting no change gives 0.44. That supports a large change's direction, and not its size. The other quantities are unchecked. No measured shift was compared for In. Measured with Sr alone, in other stacks: the most negative of five caps of unknown dose (Kirsch et al., Applied Physics Letters, 2008), whose shifts were 0.25 to 0.6 V in size (Sivasubramani et al., VLSI Symposium 2007).", "limits": "There is no silicon channel, gate metal or fixed charge, and the layer was put at the interface by hand. The potentials have no explicit long-range electrostatics. PET-MAD's energies favour large dipoles more than r²SCAN's do, so it probably exaggerates differences between layers. The slab's free faces can set its gap. The melt's height is fixed by an assumed volume for each oxide, which the added thickness mostly repeats.", "note": "This is one small glass. Its step scatters from glass to glass by 0.6 to 1.2 V, depending on the layer, so only the mean of many is a prediction. A state's shares are as the DFT code divides it among the atoms, and another division would give other shares.", "zero_of_the_shifts": "The blank only adds HfO₂ to HfO₂, which should shift nothing, yet its vacuum step lies 0.26 ± 0.05 V from that of the stack with no layer, for an unknown cause. So the zero of these shifts is unsure by about that much, and those from the blank were mostly more negative than the measured ones.", "threshold_shift_of_all_cells_V": {"mean": -0.549, "standard_error": 0.076, "cells": 127, "mean_from_the_stack_with_no_layer": -0.278}, "r2SCAN": {"vacuum_step_hafnia_less_silica_eV": -1.365, "slab_gap_eV": 3.308, "highest_filled_state_shares": {"O": 0.94, "Si": 0.04, "Hf": 0.0, "In": 0.01, "Sr": 0.01}, "lowest_empty_state_shares": {"O": 0.58, "Si": 0.04, "Hf": 0.05, "In": 0.3, "Sr": 0.04}, "threshold_shift_V": -0.184, "largest_force_left_eV_per_angstrom": 0.249, "dopants": {"In": {"effective_coordination_number": 5.15, "oxygen_bond_angstrom": 2.161, "share_of_its_oxygens_on_Si": 0.48, "share_of_its_oxygens_on_Hf": 0.52}, "Sr": {"effective_coordination_number": 3.86, "oxygen_bond_angstrom": 2.505, "share_of_its_oxygens_on_Si": 0.9, "share_of_its_oxygens_on_Hf": 0.1}}, "Si_O_Si_bridges": 39, "oxygens_on_one_Si": 18, "O_O_bonds": 0}, "structure_from_the_learned_potentials": {"cell_angstrom": [10.5, 10.5, 29.0], "elements": "O O Si O O O O O O O Si O O O Si Si O O Si Si O O Si Si O O Si O Si Si O Si Si Si Si Si O Si Si O Si O Si O O O O O Si O O O O O O Si O O O O O O O Si O O Si O O O O O Hf O O Hf O O O O O Hf Hf Hf O Hf O O O O Hf O O O Hf O O Hf Hf O O O O O O O Hf O O O Hf Hf Hf O O O O O O O O Hf O O O Hf Hf Hf O Hf O Hf O O Hf O O O O Hf Hf Hf O O In In O O O In Sr O In O O O Sr O In In O O O", "tags": "0101110100101101000010010111110001110000000001010000111101111101111110002112122122111122222122111122112112122111211221212211211212222112112212211111111111111111111", "positions_angstrom": [[8.918, 8.432, 8.323], [1.709, 0.217, 13.945], [9.775, 1.052, 7.089], [8.018, 10.032, 10.08], [9.9, 9.904, 12.856], [5.744, 0.447, 10.997], [4.837, 8.443, 7.921], [1.186, 2.203, 16.559], [6.283, 1.078, 8.537], [0.777, 1.049, 6.502], [8.522, 1.41, 19.229], [5.702, 6.305, 5.492], [8.449, 7.743, 13.483], [4.886, 6.511, 9.908], [7.134, 6.383, 6.365], [3.312, 0.278, 14.014], [3.78, 4.45, 5.238], [2.109, 9.531, 5.377], [1.842, 8.138, 6.218], [5.511, 2.351, 7.891], [0.133, 9.79, 18.048], [2.535, 3.349, 7.191], [4.111, 5.93, 5.888], [7.985, 3.713, 10.336], [6.579, 3.515, 7.668], [3.876, 10.232, 12.531], [0.589, 0.998, 9.844], [4.428, 4.417, 11.71], [9.779, 8.264, 12.667], [9.375, 9.11, 9.811], [4.159, 5.885, 7.512], [8.142, 3.76, 7.39], [2.794, 3.078, 8.76], [0.086, 0.298, 14.04], [3.07, 3.556, 11.442], [4.82, 5.906, 15.162], [8.94, 2.442, 6.79], [2.239, 0.499, 6.075], [9.228, 8.556, 6.732], [8.087, 7.658, 5.963], [5.133, 6.892, 8.355], [8.111, 5.044, 6.365], [3.501, 2.99, 5.927], [4.367, 2.756, 8.96], [4.866, 2.257, 6.417], [0.378, 9.833, 10.024], [2.849, 6.98, 5.569], [6.508, 4.372, 10.239], [3.508, 9.333, 8.25], [3.264, 0.193, 7.356], [6.653, 6.576, 7.907], [2.259, 8.384, 7.787], [3.939, 9.606, 14.989], [0.308, 1.781, 11.186], [2.014, 3.953, 12.604], [4.105, 0.441, 11.071], [0.204, 7.961, 6.275], [2.476, 4.082, 9.987], [7.716, 2.107, 10.482], [6.29, 6.151, 12.111], [3.486, 1.948, 11.334], [9.431, 8.047, 11.054], [8.663, 4.085, 8.901], [6.992, 0.766, 9.98], [3.607, 9.965, 9.811], [8.733, 4.125, 11.698], [5.526, 5.42, 10.964], [1.876, 1.728, 9.106], [10.116, 1.873, 14.079], [9.102, 10.183, 6.48], [2.8, 1.732, 5.144], [9.939, 0.973, 8.709], [10.339, 8.032, 23.429], [5.076, 10.314, 20.208], [6.826, 7.402, 18.248], [6.839, 2.784, 23.432], [8.224, 4.037, 15.267], [1.592, 4.078, 23.803], [3.339, 1.309, 22.042], [4.649, 4.304, 15.346], [10.337, 9.284, 21.846], [3.339, 2.783, 23.429], [3.761, 8.666, 16.704], [0.001, 8.775, 19.825], [1.82, 7.71, 16.319], [8.578, 6.337, 18.416], [8.589, 1.639, 23.856], [3.339, 6.56, 22.044], [6.84, 6.559, 22.043], [8.587, 9.328, 23.804], [8.589, 5.447, 22.331], [8.451, 10.487, 20.006], [10.34, 6.562, 22.04], [1.588, 1.637, 23.854], [1.434, 1.031, 18.276], [8.598, 7.932, 19.804], [5.083, 7.742, 20.072], [10.349, 3.728, 19.699], [3.339, 8.033, 23.431], [5.089, 1.637, 23.855], [1.641, 7.862, 20.345], [6.332, 6.175, 14.664], [10.338, 1.31, 22.043], [2.866, 9.966, 17.999], [3.533, 4.833, 18.148], [5.09, 6.887, 23.855], [5.143, 6.271, 18.576], [6.838, 9.283, 21.847], [10.338, 4.034, 21.849], [4.718, 6.824, 16.524], [6.662, 8.89, 19.645], [10.496, 8.466, 16.528], [6.84, 8.032, 23.43], [10.171, 4.66, 17.904], [9.046, 7.048, 16.41], [5.085, 4.078, 23.804], [8.586, 4.079, 23.805], [1.566, 10.427, 20.172], [6.839, 1.31, 22.044], [1.544, 5.062, 19.91], [8.591, 6.887, 23.856], [5.089, 0.197, 22.331], [5.47, 9.524, 17.751], [1.581, 2.551, 19.674], [3.339, 4.033, 21.846], [3.338, 3.618, 19.706], [6.772, 3.681, 19.786], [1.588, 0.197, 22.328], [5.101, 5.068, 20.233], [5.089, 5.447, 22.331], [5.088, 9.327, 23.804], [8.588, 0.198, 22.33], [6.839, 4.032, 21.848], [3.266, 7.361, 18.416], [3.232, 8.901, 19.839], [1.587, 9.328, 23.802], [10.158, 10.022, 15.399], [8.546, 2.658, 20.3], [3.339, 9.282, 21.846], [10.339, 2.783, 23.432], [1.729, 5.949, 17.886], [1.588, 5.448, 22.331], [1.588, 6.887, 23.856], [0.092, 7.202, 18.37], [10.164, 3.473, 15.819], [1.716, 5.949, 14.07], [9.929, 1.81, 18.522], [7.144, 1.777, 18.441], [6.838, 4.928, 18.248], [3.067, 3.097, 15.997], [6.403, 3.744, 13.647], [0.577, 7.535, 13.31], [8.514, 6.016, 14.641], [3.424, 2.096, 17.914], [3.72, 6.536, 14.126], [8.707, 5.172, 20.14], [5.963, 8.156, 13.108], [10.42, 4.845, 14.106], [5.103, 0.98, 18.436], [10.456, 3.295, 12.521], [3.831, 1.718, 14.531], [5.084, 2.592, 19.865], [1.799, 4.938, 16.094]]}, "structure_after_r2SCAN": {"cell_angstrom": [10.5, 10.5, 29.0], "elements": "O O Si O O O O O O O Si O O O Si Si O O Si Si O O Si Si O O Si O Si Si O Si Si Si Si Si O Si Si O Si O Si O O O O O Si O O O O O O Si O O O O O O O Si O O Si O O O O O Hf O O Hf O O O O O Hf Hf Hf O Hf O O O O Hf O O O Hf O O Hf Hf O O O O O O O Hf O O O Hf Hf Hf O O O O O O O O Hf O O O Hf Hf Hf O Hf O Hf O O Hf O O O O Hf Hf Hf O O In In O O O In Sr O In O O O Sr O In In O O O", "tags": "0101110100101101000010010111110001110000000001010000111101111101111110002112122122111122222122111122112112122111211221212211211212222112112212211111111111111111111", "positions_angstrom": [[8.918, 8.432, 8.323], [1.492, 0.136, 13.702], [9.775, 1.052, 7.089], [7.991, 10.017, 10.072], [9.598, 9.944, 12.687], [5.73, 0.514, 11.006], [4.837, 8.443, 7.921], [0.782, 1.967, 16.31], [6.283, 1.078, 8.537], [0.777, 1.049, 6.502], [8.023, 0.972, 18.81], [5.702, 6.305, 5.492], [8.032, 7.842, 13.379], [4.833, 6.49, 9.889], [7.134, 6.383, 6.365], [3.09, 0.157, 13.859], [3.78, 4.45, 5.238], [2.109, 9.531, 5.377], [1.842, 8.138, 6.218], [5.511, 2.351, 7.891], [-0.284, 9.34, 17.637], [2.535, 3.349, 7.191], [4.111, 5.93, 5.888], [7.926, 3.717, 10.304], [6.579, 3.515, 7.668], [3.774, 10.216, 12.404], [0.598, 0.952, 9.824], [4.407, 4.507, 11.754], [9.4, 8.317, 12.642], [9.343, 9.085, 9.81], [4.159, 5.885, 7.512], [8.142, 3.76, 7.39], [2.794, 3.078, 8.76], [-0.133, 0.273, 13.869], [3.052, 3.628, 11.444], [4.423, 5.657, 14.795], [8.94, 2.442, 6.79], [2.239, 0.499, 6.075], [9.228, 8.556, 6.732], [8.087, 7.658, 5.963], [5.133, 6.892, 8.355], [8.111, 5.044, 6.365], [3.501, 2.99, 5.927], [4.367, 2.756, 8.96], [4.866, 2.257, 6.417], [0.358, 9.788, 9.997], [2.849, 6.98, 5.569], [6.415, 4.279, 10.207], [3.508, 9.333, 8.25], [3.264, 0.193, 7.356], [6.653, 6.576, 7.907], [2.259, 8.384, 7.787], [3.653, 9.409, 14.744], [0.336, 1.696, 11.186], [1.932, 3.935, 12.564], [4.09, 0.508, 11.013], [0.204, 7.961, 6.275], [2.476, 4.104, 9.968], [7.756, 2.098, 10.472], [6.459, 6.303, 11.857], [3.531, 2.023, 11.352], [9.362, 7.984, 11.027], [8.663, 4.085, 8.901], [6.998, 0.773, 9.98], [3.614, 9.998, 9.782], [8.703, 4.218, 11.599], [5.554, 5.424, 10.939], [1.89, 1.715, 9.118], [9.936, 1.847, 13.886], [9.102, 10.183, 6.48], [2.8, 1.732, 5.144], [9.939, 0.973, 8.709], [9.841, 7.559, 23.035], [4.567, 9.866, 19.829], [6.362, 6.957, 17.869], [6.341, 2.312, 23.038], [7.863, 3.81, 14.887], [1.094, 3.605, 23.409], [2.841, 0.836, 21.648], [4.112, 4.099, 15.051], [9.84, 8.811, 21.452], [2.841, 2.31, 23.036], [3.343, 8.283, 16.318], [-0.48, 8.34, 19.384], [1.431, 7.455, 15.912], [8.114, 5.92, 17.958], [8.091, 1.166, 23.462], [2.841, 6.087, 21.65], [6.342, 6.086, 21.649], [8.09, 8.855, 23.41], [8.092, 4.974, 21.937], [7.931, 10.046, 19.578], [9.842, 6.089, 21.646], [1.09, 1.164, 23.46], [0.95, 0.607, 17.877], [8.143, 7.49, 19.388], [4.619, 7.297, 19.693], [9.835, 3.246, 19.337], [2.841, 7.56, 23.037], [4.591, 1.164, 23.461], [1.169, 7.335, 19.769], [5.91, 5.773, 14.248], [9.841, 0.838, 21.649], [2.462, 9.574, 17.635], [3.066, 4.376, 17.815], [4.592, 6.414, 23.462], [4.702, 5.827, 18.203], [6.34, 8.81, 21.453], [9.84, 3.561, 21.455], [4.385, 6.511, 16.187], [6.197, 8.441, 19.241], [10.042, 8.128, 15.95], [6.342, 7.559, 23.036], [9.584, 4.231, 17.595], [8.543, 6.725, 15.961], [4.587, 3.605, 23.41], [8.088, 3.606, 23.412], [1.082, 9.943, 19.79], [6.341, 0.837, 21.65], [1.041, 4.612, 19.593], [8.094, 6.414, 23.462], [4.591, -0.276, 21.937], [5.088, 9.109, 17.406], [1.084, 2.101, 19.328], [2.841, 3.56, 21.452], [2.89, 3.114, 19.353], [6.316, 3.265, 19.388], [1.09, -0.275, 21.934], [4.632, 4.612, 19.851], [4.591, 4.975, 21.937], [4.59, 8.854, 23.41], [8.09, -0.275, 21.937], [6.341, 3.559, 21.454], [2.869, 6.959, 18.012], [2.783, 8.485, 19.441], [1.089, 8.855, 23.408], [9.939, 9.977, 15.212], [8.051, 2.182, 19.925], [2.841, 8.809, 21.452], [9.841, 2.31, 23.038], [1.268, 5.672, 17.806], [1.09, 4.975, 21.937], [1.09, 6.414, 23.462], [-0.427, 6.807, 17.879], [9.786, 3.352, 15.566], [1.34, 5.929, 14.097], [9.449, 1.358, 18.139], [6.674, 1.386, 18.001], [6.331, 4.479, 17.821], [2.628, 2.918, 15.882], [5.897, 3.099, 13.794], [0.05, 7.626, 13.611], [8.054, 5.769, 14.068], [2.964, 1.668, 17.648], [3.336, 6.459, 13.873], [8.164, 4.718, 19.746], [5.604, 8.093, 12.986], [10.11, 4.818, 13.864], [4.654, 0.542, 18.063], [10.374, 3.284, 12.362], [3.629, 1.543, 14.477], [4.647, 2.134, 19.528], [1.286, 4.721, 15.959]]}, "run_times": ["melt and quench of 2 cells with the learned potential PET-MAD, 64 runs (163 atoms): 2,027 to 4,912 s each on 4 vCPUs (AMD EPYC, Intel Xeon).", "r²SCAN relaxation, 127 runs (163 atoms): 136 to 1,043 s each on 16 vCPUs (AMD EPYC, Intel Xeon).", "HSE06 single point, 4 runs (163 atoms): 420 to 833 s each on 16 vCPUs (AMD EPYC, Intel Xeon)."]}